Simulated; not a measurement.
{"formula": "C16H26O2S2", "space_group": "P-1", "property": "electric field gradients and quadrupole couplings", "method": {"name": "r²SCAN+rVV10", "program": "dft", "known_error": "In our tests on 74 crystals, 83 quadrupole couplings of various elements lay typically 10% from the measured ones, and within 25% four times in five, though small ones can be far off."}, "notes": ["The gradients are for atoms at rest. Vzz is the tensor's principal value of largest size. A coupling is the size of eQVzz/h, for the isotope's tabulated quadrupole moment Q (Stone, IAEA, INDC(NDS)-0833, 2021). A site's number counts its element's sites in the structure's order.", "Our tests had no ²H. Where water or a CH₃, NH₃ or NH₄ group turns, a measured coupling is an average, and can be far smaller.", "The remaining notes are on the crystal's structure and ground state.", "In a crystal of molecules, the gap in r²SCAN+rVV10 was typically 35 to 45% narrower than by G₀W₀ in our tests."], "values": {"sites": {"C1": {"Vzz_1e21_V_per_m2": 0.77, "asymmetry": 0.4}, "C2": {"Vzz_1e21_V_per_m2": 2.47, "asymmetry": 0.62}, "C3": {"Vzz_1e21_V_per_m2": 1.81, "asymmetry": 0.45}, "C4": {"Vzz_1e21_V_per_m2": 3.06, "asymmetry": 0.09}, "C5": {"Vzz_1e21_V_per_m2": 2.88, "asymmetry": 0.17}, "C6": {"Vzz_1e21_V_per_m2": 2.03, "asymmetry": 0.12}, "C7": {"Vzz_1e21_V_per_m2": 0.81, "asymmetry": 0.04}, "C8": {"Vzz_1e21_V_per_m2": 0.92, "asymmetry": 0.28}, "H1": {"Vzz_1e21_V_per_m2": 2.78, "asymmetry": 0.03, "isotope": "2H", "quadrupole_coupling_size_MHz": 0.192, "highest_NQR_line_MHz": 0.146}, "H2": {"Vzz_1e21_V_per_m2": 2.64, "asymmetry": 0.03, "isotope": "2H", "quadrupole_coupling_size_MHz": 0.182, "highest_NQR_line_MHz": 0.138}, "H3": {"Vzz_1e21_V_per_m2": 2.81, "asymmetry": 0.03, "isotope": "2H", "quadrupole_coupling_size_MHz": 0.194, "highest_NQR_line_MHz": 0.147}, "H4": {"Vzz_1e21_V_per_m2": 2.8, "asymmetry": 0.04, "isotope": "2H", "quadrupole_coupling_size_MHz": 0.193, "highest_NQR_line_MHz": 0.147}, "H5": {"Vzz_1e21_V_per_m2": 2.74, "asymmetry": 0.03, "isotope": "2H", "quadrupole_coupling_size_MHz": 0.189, "highest_NQR_line_MHz": 0.143}, "H6": {"Vzz_1e21_V_per_m2": 2.8, "asymmetry": 0.02, "isotope": "2H", "quadrupole_coupling_size_MHz": 0.193, "highest_NQR_line_MHz": 0.146}, "H7": {"Vzz_1e21_V_per_m2": 2.77, "asymmetry": 0.03, "isotope": "2H", "quadrupole_coupling_size_MHz": 0.192, "highest_NQR_line_MHz": 0.145}, "H8": {"Vzz_1e21_V_per_m2": 2.74, "asymmetry": 0.07, "isotope": "2H", "quadrupole_coupling_size_MHz": 0.189, "highest_NQR_line_MHz": 0.145}, "H9": {"Vzz_1e21_V_per_m2": 2.86, "asymmetry": 0.07, "isotope": "2H", "quadrupole_coupling_size_MHz": 0.198, "highest_NQR_line_MHz": 0.152}, "H10": {"Vzz_1e21_V_per_m2": 2.81, "asymmetry": 0.02, "isotope": "2H", "quadrupole_coupling_size_MHz": 0.194, "highest_NQR_line_MHz": 0.147}, "H11": {"Vzz_1e21_V_per_m2": 2.73, "asymmetry": 0.03, "isotope": "2H", "quadrupole_coupling_size_MHz": 0.189, "highest_NQR_line_MHz": 0.143}, "H12": {"Vzz_1e21_V_per_m2": 2.82, "asymmetry": 0.02, "isotope": "2H", "quadrupole_coupling_size_MHz": 0.195, "highest_NQR_line_MHz": 0.147}, "H13": {"Vzz_1e21_V_per_m2": 2.82, "asymmetry": 0.03, "isotope": "2H", "quadrupole_coupling_size_MHz": 0.195, "highest_NQR_line_MHz": 0.148}, "O": {"Vzz_1e21_V_per_m2": 16.0, "asymmetry": 0.29, "Vzz_axis": "towards a neighbouring S", "isotope": "17O", "quadrupole_coupling_size_MHz": 9.91, "highest_NQR_line_MHz": 2.93}, "S": {"Vzz_1e21_V_per_m2": -17.6, "asymmetry": 0.3, "isotope": "33S", "quadrupole_coupling_size_MHz": 29.6, "highest_NQR_line_MHz": 15.0}}}, "structure": {"cell": {"a": 5.767, "b": 6.419, "c": 10.821, "alpha": 82.47, "beta": 90.68, "gamma": 85.21}, "sites": [["C", "2i", 0.0271, 0.2799, 0.1501], ["C", "2i", 0.0173, 0.2991, 0.5701], ["C", "2i", 0.0337, 0.0851, 0.6443], ["C", "2i", 0.18, 0.5613, 0.4226], ["C", "2i", 0.197, 0.3626, 0.4922], ["C", "2i", 0.2189, 0.788, 0.843], ["C", "2i", 0.3299, 0.7666, 0.9732], ["C", "2i", 0.3668, 0.667, 0.7566], ["H", "2i", 0.0205, 0.4406, 0.1013], ["H", "2i", 0.1381, 0.9579, 0.3258], ["H", "2i", 0.1026, 0.2832, 0.2424], ["H", "2i", 0.1416, 0.1786, 0.0991], ["H", "2i", 0.1182, 0.9652, 0.5931], ["H", "2i", 0.2256, 0.8555, 0.0354], ["H", "2i", 0.2771, 0.6606, 0.6679], ["H", "2i", 0.3209, 0.611, 0.363], ["H", "2i", 0.3513, 0.2553, 0.4869], ["H", "2i", 0.3423, 0.6011, 1.0137], ["H", "2i", 0.4064, 0.504, 0.7999], ["H", "2i", 0.5047, 0.8198, 0.9711], ["H", "2i", 0.5301, 0.7381, 0.7383], ["O", "2i", 0.4519, 0.1202, 0.748], ["S", "2i", 0.2098, 0.0774, 0.7874]], "relaxed_in": "r²SCAN+rVV10", "starting_structure": "a measured one from the Crystallography Open Database"}, "ground_state": {"method": "r²SCAN+rVV10", "program": "dft", "energy_above_hull_meV_per_atom": 118, "magnetic_order": "none"}, "notes_on_the_results": {"notes": ["By Löwdin's projections, O's p orbital along the axis of Vzz holds 1.38 electrons, and the two across it 1.80 each on average. These counts move charge from anions to cations, so they compare only between sites with like neighbours, and to about 0.03 electron. In our tests such counts followed large changes of a gradient, but not always those of about 10%.", "The remaining notes are on the crystal's structure and ground state.", "Its volume ends 8% smaller than in the measured structure from which it began. The calculation leaves out thermal and zero-point expansion."]}, "run_times": {"this_property": ["r²SCAN+rVV10 single point with electric field gradients (46 atoms, 108 k-points): 15 s on 16 vCPUs (AMD EPYC).", "r²SCAN+rVV10 single point (46 atoms, 108 k-points): 24 s on 16 vCPUs (AMD EPYC).", "Together these used 10 vCPU-minutes."]}}